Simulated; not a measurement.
{"material": "amorphous In₅₃Al₂₅Sn₂₂ oxide", "family": "amorphous oxide semiconductors", "design": {"base": "In", "second": "Sn", "second_percent": 22, "third": "Al", "third_percent": 25, "fourth": null, "fourth_percent": 0}, "nominal_atomic_percent": {"Al": 9.58, "In": 20.31, "O": 61.69, "Sn": 8.43}, "method": "One cell of this glass, which learned potentials quenched from the melt and DFT then relaxed. One cell's values scatter about the glass's. Springs kept the hot anions from pairing. So fast a quench leaves more disorder than a real glass has, and the composition may really crystallise or unmix. VASP then calculated the cells in r²SCAN+rVV10 at one k-point, without spin. A cell counts as relaxed if no force is over 0.15 eV/Å. A learned potential proposes how the ions follow a strain or a field, and directions in which it slides are pinned. That can leave one cell's modulus a fifth too high. The moduli are Voigt's averages, an upper bound. Neighbours are counted within 1.32 times the cation's usual distance to its three nearest anions, and their means are over the cations. The mean bond length averages each kind of bond's median. The formation energy is from the elements' crystals and molecules, whose runs had their own cutoff and k-meshes, with no correction. The electrons' responses are plain r²SCAN's. ε∞ is from our DFT code, by perturbation theory on a 3×3×3 mesh, with the cells as VASP had relaxed them. The ions' part of κ is VASP's, with Born charges from a finite field at one k-point. The spectrum is VASP's, of independent electrons on a 3×3×3 mesh, with the empty bands raised by HSE06's shift. Tauc's line is fitted where α is 30,000 to 200,000 per cm, and no gap is given where it ends well below the cells' lowest transitions. The index is at 633 nm, from our DFT code's ε∞, with that spectrum's dispersion.", "check_against_measurements": {"summary": "Against measurements on dense films and bulk glasses of oxides and oxynitrides, this method's mean error, and its root-mean-square error in a change, were: density 1% low and 5% (45 cases); Young's modulus 18% low and 21% (29 cases); index 1% high and 3% (34 cases); dielectric constant κ 3% low and 37% (76 cases); Tauc gap 13% low and 23% (31 cases, and 1 with no value). Over amorphous materials of all sorts, they were 1% high and 2% for 50 bond lengths, and 1% high and 13% for 53 coordination numbers. No formation energy or thermal conductivity was compared. Those cases had ε∞ from VASP's finite field at one k-point, so the index and κ with our DFT code's ε∞ haven't been compared with measurements.", "properties": {"density": {"bar": "met", "least_change_taken_as_resolved": "12%"}, "Young's modulus": {"bar": "missed, with an error in a change of 21% (23% among films), against a bar of 11% and 64% for predicting no change", "least_change_taken_as_resolved": "26%"}, "refractive index": {"bar": "missed, with an error in a change of 4.1% among films, against a bar of 3.5% and 19% for predicting no change", "least_change_taken_as_resolved": "7%"}, "dielectric constant κ": {"bar": "missed, with an error in a change of 37% (45% among films), against a bar of 15% and 90% for predicting no change", "least_change_taken_as_resolved": "57%"}, "mean bond length": {"bar": "missed, with an error in a change of 2.7% among films, against a bar of 2% and 22% for predicting no change", "least_change_taken_as_resolved": "4%"}, "mean coordination number": {"bar": "missed, with an error in a change of 13% (15% among films), against a bar of 10% and 69% for predicting no change", "least_change_taken_as_resolved": "17%"}}}, "atoms_in_the_cell": {"Al": 9, "In": 21, "O": 63, "Sn": 9}, "density_g_per_cm3": 6.136, "youngs_modulus_gpa": 124.361, "mean_coordination": 5.513, "mean_bond_length_angstrom": 2.067, "formation_energy_ev_per_atom": -2.09, "static_dielectric_constant": 12.758, "refractive_index": 2.052, "bulk_modulus_gpa": 117.712, "shear_modulus_gpa": 46.967, "electronic_dielectric_constant": 4.029, "hse06_gap_between_levels_at_gamma_ev": 2.56, "failures": [], "structure_from_the_learned_potential": {"cubic_cell_side_angstrom": 10.873, "positions_angstrom": {"Al": [[8.562, 10.537, 3.389], [8.916, 1.898, 9.994], [10.826, 7.145, 8.844], [9.447, 4.21, 1.238], [2.882, 4.619, 4.565], [5.711, 9.19, 9.066], [5.501, 6.07, 5.013], [4.305, 3.424, 10.295], [4.861, 7.943, 0.728]], "In": [[1.267, 2.577, 10.445], [6.638, 2.226, 1.551], [7.991, 4.256, 4.427], [0.018, 5.101, 3.971], [0.864, 10.523, 7.858], [7.798, 6.404, 10.24], [0.952, 10.149, 4.047], [3.519, 0.077, 0.138], [1.726, 5.493, 0.625], [2.668, 7.752, 2.707], [5.203, 10.389, 2.867], [7.69, 9.81, 0.52], [2.749, 2.284, 2.542], [6.339, 1.665, 5.062], [10.128, 7.666, 1.805], [4.832, 4.961, 2.22], [2.634, 8.468, 9.581], [1.73, 2.068, 5.579], [9.947, 4.492, 7.658], [6.69, 3.492, 7.874], [6.537, 9.229, 6.067]], "O": [[6.561, 5.305, 9.034], [2.388, 1.091, 7.349], [9.323, 5.51, 5.714], [9.816, 9.138, 0.278], [5.545, 10.649, 4.856], [2.438, 0.825, 4.022], [9.05, 6.829, 3.535], [5.784, 5.206, 6.497], [8.409, 2.898, 0.562], [2.12, 8.865, 7.558], [3.974, 6.05, 4.186], [0.898, 6.37, 2.359], [6.733, 10.349, 7.871], [7.851, 2.982, 6.134], [0.952, 9.054, 2.188], [8.366, 9.404, 4.761], [1.6, 5.863, 5.02], [4.585, 7.587, 9.772], [5.653, 9.571, 0.132], [1.231, 6.974, 10.088], [3.277, 8.934, 0.809], [9.047, 5.937, 0.955], [3.317, 6.458, 7.11], [3.826, 4.74, 9.072], [6.365, 6.831, 1.001], [4.002, 3.594, 3.536], [8.704, 3.041, 8.647], [0.295, 0.406, 5.72], [8.098, 0.339, 9.969], [3.224, 1.945, 9.842], [4.253, 10.343, 9.02], [7.46, 8.443, 9.643], [5.527, 2.456, 9.285], [8.207, 8.861, 2.279], [1.55, 10.261, 9.984], [5.528, 3.765, 0.703], [6.493, 7.52, 4.872], [10.157, 0.04, 2.68], [9.469, 6.064, 8.989], [4.57, 1.103, 1.705], [9.446, 4.012, 2.999], [5.455, 8.163, 7.543], [2.871, 3.776, 6.182], [9.659, 0.447, 7.798], [2.618, 8.719, 4.526], [6.48, 5.485, 3.536], [0.13, 8.359, 5.3], [8.376, 1.03, 4.585], [0.196, 4.039, 0.637], [10.438, 8.833, 8.487], [10.521, 1.288, 10.439], [1.782, 1.035, 1.16], [2.891, 3.743, 0.677], [6.647, 2.913, 3.492], [0.919, 3.826, 8.735], [8.243, 8.161, 7.065], [3.633, 6.449, 1.328], [5.277, 2.163, 6.725], [0.734, 6.271, 7.464], [5.164, 8.374, 2.577], [7.2, 0.283, 2.25], [1.502, 3.571, 3.841], [10.698, 3.087, 6.18]], "Sn": [[0.256, 10.569, 0.812], [9.161, 7.639, 5.413], [9.47, 1.53, 6.132], [4.232, 1.268, 8.139], [1.867, 7.574, 6.052], [8.595, 9.683, 8.44], [5.074, 6.301, 8.148], [2.275, 4.846, 7.742], [7.045, 7.367, 2.882]]}}, "structure_relaxed_by_dft": {"cubic_cell_side_angstrom": 10.858, "positions_angstrom": {"Al": [[8.545, 10.53, 3.383], [8.903, 1.899, 9.975], [10.805, 7.138, 8.833], [9.443, 4.194, 1.242], [2.894, 4.613, 4.574], [5.695, 9.17, 9.057], [5.501, 6.076, 5.003], [4.307, 3.409, 10.282], [4.855, 7.927, 0.732]], "In": [[1.263, 2.562, 10.427], [6.634, 2.199, 1.522], [7.986, 4.25, 4.416], [0.031, 5.098, 3.965], [0.854, 10.52, 7.851], [7.788, 6.392, 10.23], [0.951, 10.137, 4.037], [3.512, 0.076, 0.139], [1.745, 5.481, 0.618], [2.672, 7.73, 2.709], [5.144, 10.377, 2.882], [7.668, 9.794, 0.533], [2.75, 2.283, 2.538], [6.305, 1.691, 5.026], [10.125, 7.648, 1.801], [4.842, 4.933, 2.213], [2.635, 8.46, 9.551], [1.717, 2.066, 5.566], [9.928, 4.489, 7.642], [6.674, 3.486, 7.866], [6.531, 9.232, 6.063]], "O": [[6.546, 5.293, 9.027], [2.384, 1.083, 7.329], [9.302, 5.505, 5.716], [9.799, 9.11, 0.266], [5.527, 10.644, 4.86], [2.45, 0.813, 4.012], [9.043, 6.816, 3.534], [5.779, 5.199, 6.483], [8.408, 2.889, 0.561], [2.117, 8.866, 7.537], [3.968, 6.051, 4.184], [0.911, 6.351, 2.353], [6.71, 10.344, 7.876], [7.829, 2.982, 6.127], [0.948, 9.036, 2.185], [8.367, 9.406, 4.766], [1.606, 5.859, 5.017], [4.588, 7.583, 9.758], [5.633, 9.57, 0.132], [1.239, 6.955, 10.064], [3.268, 8.917, 0.821], [9.023, 5.92, 0.977], [3.311, 6.453, 7.109], [3.815, 4.728, 9.069], [6.364, 6.83, 0.999], [4.016, 3.582, 3.556], [8.684, 3.048, 8.638], [0.281, 0.406, 5.701], [8.084, 0.339, 9.97], [3.219, 1.94, 9.82], [4.232, 10.309, 9.001], [7.436, 8.433, 9.638], [5.525, 2.434, 9.276], [8.21, 8.856, 2.289], [1.542, 10.244, 9.971], [5.542, 3.757, 0.685], [6.5, 7.521, 4.864], [10.135, 0.057, 2.659], [9.452, 6.054, 8.987], [4.56, 1.116, 1.702], [9.454, 3.988, 3.001], [5.446, 8.148, 7.524], [2.863, 3.769, 6.187], [9.626, 0.459, 7.788], [2.625, 8.713, 4.519], [6.474, 5.482, 3.531], [0.135, 8.35, 5.288], [8.348, 1.037, 4.571], [0.203, 4.041, 0.618], [10.422, 8.825, 8.475], [10.502, 1.275, 10.413], [1.774, 1.032, 1.164], [2.909, 3.728, 0.694], [6.653, 2.92, 3.448], [0.911, 3.804, 8.713], [8.231, 8.163, 7.065], [3.644, 6.434, 1.32], [5.257, 2.164, 6.706], [0.724, 6.267, 7.453], [5.165, 8.361, 2.576], [7.167, 0.269, 2.26], [1.514, 3.568, 3.832], [10.676, 3.086, 6.157]], "Sn": [[0.252, 10.549, 0.806], [9.149, 7.632, 5.416], [9.443, 1.531, 6.114], [4.227, 1.253, 8.119], [1.872, 7.571, 6.041], [8.58, 9.677, 8.442], [5.068, 6.292, 8.136], [2.264, 4.844, 7.738], [7.049, 7.355, 2.875]]}}, "run_times": ["r²SCAN response to a field in our DFT code, 4 runs (99 to 102 atoms): 27 to 29 s each on one H100."]}